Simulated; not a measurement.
{"formula": "Co3InSnS2", "space_group": "R-3m", "property": "point defect", "of": {"defect": "Co vacancy"}, "method": {"name": "HSE06 supercell at one k-point, with the atoms held where r²SCAN left them after a search in PBEsol, and corrected for its size", "program": "VASP 6.6.1, with our DFT code for the band gap and the permittivities, and pydefect 0.10.1 for the correction", "known_error": "This sort of defect wasn't checked systematically, but donors' levels deeper than 0.1 eV were 0.3 eV from measured ones on average, and anion vacancies' 0.5 eV."}, "notes": ["Charges from +3 to −3 were calculated, in a supercell of 56 atoms whose images lie 10.5 Å apart. There, at one mean-value k-point, away from Γ, VASP relaxed 20 defect structures with PBEsol, and then, with r²SCAN, the best at each charge that the defect held. A relaxation stops, often at its first step in the second functional, once it is predicted to gain under 4 meV more in the first or 8 meV in the second, and that gain is counted. One that runs out of steps may have up to 50 meV left. The size correction (after Kumagai and Oba) uses a static permittivity of 51 to 52 by axis.", "VASP then ran HSE06 on four of the defect's structures and on the perfect cell, with the atoms held. Those are the states that were stable in r²SCAN or might become so, and the hybrid hasn't tested any other charge. The valence-band top is the perfect cell's highest level, moved by r²SCAN's step from its k-point to the true top, and the gap of 0.7 eV is HSE06's by our DFT code. These values leave out spin–orbit coupling, which hardly changes the ground state's gap.", "The remaining notes are on the crystal's structure and ground state.", "r²SCAN puts the magnetic metals Cr, Fe and Co too low in energy beside many of their compounds, so this crystal's energy above the hull may be too high."], "caution": "Some of these results are doubtful; see the notes after them.", "structure": {"cell": {"a": 5.252, "c": 13.528}, "sites": [["Co", "9d", 0.5, 0, 0.5], ["In", "3a", 0, 0, 0], ["Sn", "3b", 0, 0, 0.5], ["S", "6c", 0, 0, 0.279]], "relaxed_in": "r²SCAN", "starting_structure": "a calculated one from the Materials Project"}, "values": {"stable_charges": null, "transition_levels": null}, "ground_state": {"method": "r²SCAN", "program": "our DFT code", "energy_above_hull_meV_per_atom": 34, "magnetic_order": "none"}, "notes_on_the_results": {"notes": ["Its levels in HSE06 aren't settled, since not every run finished soundly.", "Counting from the valence-band top, the study from r²SCAN's energies, in the same gap, has (0/−1) at 0.40 eV; (−1/−2) at 0.53 eV.", "These further numbers aren't settled. HSE06 has only a state at a charge of −3, and so no level.", "The remaining notes are on the crystal's structure and ground state.", "In r²SCAN, a gap as narrow as this crystal's is often half the real one, or less."]}, "run_times": {"this_property": ["Our DFT code, r²SCAN single point (7 atoms, 108 k-points): 7 s on 4 vCPUs (AMD EPYC).", "Our DFT code, HSE06 single point with band energies, 2 runs (7 atoms, 5×5×5 k-mesh): 35 s (bands at 3 k-points) and 49 s (bands at 5 k-points) on 16 vCPUs (AMD EPYC).", "Our DFT code, HSE06 single point (7 atoms, 5×5×5 k-mesh): 21 s on 16 vCPUs (AMD EPYC).", "Our DFT code, r²SCAN single point with band energies (7 atoms, 6×6×6 k-mesh, bands at 4 k-points): 7 s on 4 vCPUs (AMD EPYC).", "Our DFT code, r²SCAN DFPT Γ-point phonons, permittivity and Born charges with their ground state (7 atoms, 7×7×7 k-mesh, further k-points of its own for the field's response): 45 s on 16 vCPUs (AMD EPYC).", "pydefect, finite-size charge corrections, 22 runs: 2 to 3 s each on 4 vCPUs, summing to 49 s.", "Its runs, timed or not, include those on the perfect crystal, and the semilocal search for the defect's structures."]}}